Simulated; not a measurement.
{"formula": "DyHg2", "space_group": "P6/mmm", "property": "electric field gradients and quadrupole couplings", "method": {"name": "r²SCAN", "program": "our DFT code", "known_error": "These runs use our DFT code's usual PAW data, as the ground state did."}, "notes": ["The gradients are for atoms at rest. Vzz is the tensor's principal value of largest size. A coupling is the size of eQVzz/h, for the isotope's tabulated quadrupole moment Q (Stone, IAEA, INDC(NDS)-0833, 2021).", "Spin–orbit coupling is left out, which can move the gradients at and beside Hg. In our tests it moved some heavy elements' by next to nothing, and Bi's in Bi₂Se₃ by over half.", "We haven't compared a gradient at Hg with measurement, so the known error doesn't cover it.", "The gradients are those of the magnetic state, whose order, uneven filling of the orbitals or slight distortion can give a site a gradient or an asymmetry that the structure's symmetry forbids. Where it makes a site's atoms differ, the largest is given. An NQR line leaves out the hyperfine field of that order, which would split it.", "In our tests on five metals of lanthanides with 4f in the core, each relaxed in both codes, our DFT code's and VASP's gradients at atoms other than the lanthanide and Pt differed by up to a quarter, and small ones and their asymmetries by more.", "Any hyperfine field from the 4f moments of Dy is left out.", "The remaining notes are on the crystal's structure and ground state.", "Dy is calculated as trivalent, with its 4f electrons held in the core, so their moment and levels are left out. Its PAW file is pslibrary's, regenerated with an added f projector that was set by agreement with VASP.", "The ground state's values with spin–orbit coupling are our DFT code's without it, plus the changes that VASP finds in r²SCAN, since our DFT code can't add it with our PAW files that hold 4f electrons in the core."], "caution": "The crystal's structure or ground state is in some doubt; see the notes after the results.", "values": {"sites": {"Dy": {"Vzz_1e21_V_per_m2": null}, "Hg": {"Vzz_1e21_V_per_m2": 32.9, "asymmetry": 0.0, "Vzz_axis": "along c", "isotope": "201Hg", "quadrupole_coupling_size_MHz": 308, "highest_NQR_line_MHz": 154}}}, "structure": {"cell": {"a": 4.861, "c": 3.455}, "sites": [["Dy", "1a", 0, 0, 0], ["Hg", "2d", "1/3", "2/3", 0.5]], "relaxed_in": "r²SCAN", "starting_structure": "a measured one from the Crystallography Open Database"}, "ground_state": {"method": "r²SCAN", "program": "our DFT code", "energy_above_hull_meV_per_atom": 13, "magnetic_order_without_4f_moments": "ferromagnetic"}, "notes_on_the_results": {"notes": ["In 10²¹ V/m², Vzz comes out as −3.6 (asymmetry 0.00) at Dy. That isn't given as a value, since the 4f electrons are frozen as a round shell, which leaves out their own gradient.", "The remaining notes are on the crystal's structure and ground state.", "Learned potentials relaxed some other structures of this formula and put them higher, and DFT didn't calculate them, so one may still be lower.", "DFT often gives a metal weak moments, outside its 4f shells, that the real one lacks, so this one's may not be real."]}, "run_times": {"this_property": ["Our DFT code, r²SCAN single point with electric field gradients (3 atoms, 16,928 k-points, spin-polarised): 2.1 min on 4 vCPUs (Intel Xeon).", "Our DFT code, r²SCAN single point with electric field gradients on a coarser k-mesh as a check (3 atoms, 6,936 k-points, spin-polarised): 2.4 min on 4 vCPUs (Intel Xeon).", "Together these used 18 vCPU-minutes."]}}